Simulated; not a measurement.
{"formula": "BaAg2GaGe", "space_group": "P4/nmm", "property": "Bader charges", "method": {"name": "r²SCAN, with Bader's analysis of the density", "program": "our DFT code", "known_error": "In our tests on over 100 crystals, our DFT code's and VASP's mean charges of an element differed by 0.01 e in the median, and by about 0.3 e at most, in perchlorates, where our DFT code's match a calculation with all the electrons."}, "notes": ["Sites are numbered by element in the order of the structure's list, and are given only where an element's atoms differ by 0.05 e or more.", "A Bader charge is not an oxidation state: in a salt it's usually smaller, and in an alloy it also counts how the atoms share the space.", "Our own script averages the atoms' charges, and gives any maximum of the density on a bond between two like atoms of a non-metal or metalloid to those atoms.", "Electrons between the atoms, as in an electride, count as an atom's unless the density has a maximum there."], "values": {"mean_charges_e": {"Ba": 1.27, "Ag": -0.44, "Ga": 0.01, "Ge": -0.41}, "charges_of_unlike_sites_e": {"Ag1": -0.27, "Ag2": -0.61}, "mean_basin_volumes_Å3": {"Ba": 26.2, "Ag": 22.9, "Ga": 20.6, "Ge": 23.3}}, "structure": {"origin_choice": 2, "cell": {"a": 4.6, "c": 10.964}, "sites": [["Ba", "2c", 0.25, 0.25, 0.2455], ["Ag", "2a", 0.75, 0.25, 0], ["Ag", "2c", 0.25, 0.25, 0.6266], ["Ga", "2b", 0.75, 0.25, 0.5], ["Ge", "2c", 0.25, 0.25, 0.8704]], "relaxed_in": "r²SCAN", "starting_structure": "a calculated one from the Open Quantum Materials Database"}, "ground_state": {"method": "r²SCAN", "program": "our DFT code", "energy_above_hull_meV_per_atom": 88, "magnetic_order": "none"}, "run_times": {"this_property": ["Our DFT code, r²SCAN single point with Bader charges (10 atoms, 384 k-points): 49 s on 4 vCPUs (Intel Xeon)."]}}